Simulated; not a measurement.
{"formula": "RuAuAl2", "space_group": "Cmmm", "property": "relaxed structure and formation energy", "method": {"name": "r²SCAN", "program": "our DFT code", "known_error": "On alloys and other crystals with few anions or none in our tests, it missed measured formation enthalpies by 0.05 eV per atom and volumes by 1.5% on average. Its competing phases and elements may have used any of our builds. Put on one zero, their energies agreed within 0.13 meV per atom in nine of ten, but about one magnetic run in fifty ended in another state."}, "notes": ["The values with spin–orbit coupling rest on a further run, with no atom moved. All the others leave it out. In our tests on six compounds, our DFT code and VASP differed by 0.01 eV per atom on average in the coupling's effect on the formation energy.", "The hull is built from a list of measured and predicted phases of these elements, in the same method. Most of those were relaxed by a learned potential and then loosely by DFT, which in a few left the potential's cell as it was.", "In our tests the cohesive energies of 22 transition metals missed by 0.4 eV per atom on average, and a compound carries its elements' errors in proportion.", "The states at the Fermi level are averaged over about 0.1 eV.", "The formation energy is relative to hcp Ru, fcc Au and fcc Al."], "values": {"formation_energy_eV_per_atom": -0.536, "energy_above_hull_meV_per_atom": 94, "cohesive_energy_eV_per_atom": 4.76, "band_gap_eV": 0.0, "states_at_fermi_level_per_eV_per_atom": 0.32, "unenhanced_sommerfeld_coefficient_mJ_per_K2_per_mol_of_atoms": 0.75, "density_g_per_cm3": 10.15, "volume_Å3_per_atom": 14.39, "magnetic_order": "none", "formation_energy_with_spin_orbit_eV_per_atom": -0.553, "band_gap_with_spin_orbit_eV": 0.0, "states_at_fermi_level_with_spin_orbit_per_eV_per_atom": 0.33, "dimensions_of_bonding": 3, "is_polar": false, "nearest_neighbours_Å": {"Au–Al": 2.66, "Ru–Al": 2.66}, "neighbours": {"Ru": "8 Al at 2.66 Å, 2 Au at 2.91 Å and 2 Ru at 3.10 Å", "Au": "8 Al at 2.66 Å, 2 Ru at 2.91 Å and 2 Au at 3.10 Å", "Al": "4 Ru at 2.66 Å, 4 Au at 2.66 Å and 4 Al (2 at 2.91 and 2 at 3.10 Å)"}, "lowest_mixture_of_other_formulas": [{"formula": "Ru2AuAl3", "space_group": "Cmmm", "share_of_atoms": 0.75, "formation_energy_eV_per_atom": -0.703, "structure_is_by_analogy": true}, {"formula": "Au7Al4", "space_group": "P2_1/m", "share_of_atoms": 0.138, "formation_energy_eV_per_atom": -0.349, "structure_is_from": "our own calculations"}, {"formula": "AuAl2", "space_group": "Fm-3m", "share_of_atoms": 0.113, "formation_energy_eV_per_atom": -0.483, "structure_is_from": "the Materials Project"}], "energy_above_that_mixture_meV_per_atom": 94}, "structure": {"cell": {"a": 5.817, "b": 6.394, "c": 3.096}, "sites": [["Ru", "2a", 0, 0, 0], ["Au", "2b", 0.5, 0, 0], ["Al", "4f", 0.25, 0.25, 0.5]], "relaxed_in": "r²SCAN", "before_relaxation": {"source": "a calculated one from the Alexandria database", "space_group": "Cmmm", "cell": {"a": 5.841, "b": 6.512, "c": 3.106}, "sites": [["Ru", "2a", 0, 0, 0], ["Au", "2b", 0.5, 0, 0], ["Al", "4f", 0.25, 0.25, 0.5]]}}, "notes_on_the_results": {"notes": ["DFT reaches this structure both by itself and after a learned potential has taken the relaxation's first steps. No distortion of lower symmetry was looked for, except any that an order of spins or orbitals brings, so the crystal may be unstable against one.", "Another structure of this formula, one from Alexandria in space group P4/mmm, lies 79 meV per atom below the crystal. That structure has a formation energy of −0.615 eV per atom and 14.4 Å³ per atom, and is listed with 4 atoms in its primitive cell. On its own mesh of k-points, that structure's gap is zero in r²SCAN.", "No lower state came from starting with parallel or opposed spins."]}, "run_times": {"relaxation_and_ground_state": ["The learned potential PET-MAD, first guess at the structure, which DFT may not use (4 atoms): 9 s on 4 vCPUs (AMD EPYC).", "Our DFT code, r²SCAN single point, 11 runs: from 5 s (4 atoms, 144 k-points, spin-polarised) to 27 s (8 atoms, 256 k-points, spin-polarised, light settings) on 4 vCPUs (Intel Xeon), summing to 2.0 min.", "Our DFT code, r²SCAN relaxation, 2 runs (4 atoms): 11 s (700 k-points, 7 steps) and 11 s (252 k-points, 6 steps) on 4 vCPUs (Intel Xeon).", "Our DFT code, r²SCAN relaxation (4 atoms, 3,840 k-points, 6 steps): 16 s on 16 vCPUs (Intel Xeon).", "Our DFT code, r²SCAN single point with band energies (4 atoms, 792 k-points, bands at 600 k-points): 12 s on 4 vCPUs (Intel Xeon).", "Our DFT code, r²SCAN single point with density of states (4 atoms, 2,662 k-points): 41 s on 4 vCPUs (Intel Xeon).", "Our DFT code, r²SCAN+SOC single point with density of states (4 atoms, 2,662 k-points): 21 s on 16 vCPUs (Intel Xeon).", "Together these used 24 vCPU-minutes."]}}